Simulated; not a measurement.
{"formula": "SrPdIn4", "space_group": "Cmcm", "property": "dilute substitutional solute", "of": {"solute": "As"}, "method": {"name": "r²SCAN supercell, relaxed in a fixed cell and corrected for its strain", "program": "dft", "known_error": "In pure non-magnetic metals, plain r²SCAN missed 22 measured heats of solution by 0.13 eV on average and up to 0.5, 32 changes of volume by 0.6 Å³ and up to 3.8, with transition metals' the worst, and 18 bindings with a vacancy by 0.07 eV and up to 0.2, and all three heats at saturation were 0.3 to 0.7 eV too high; no compound was checked."}, "notes": ["One atom of As took the place of one of In or Pd or Sr in a supercell of 48 atoms that repeats every 11.0 Å, and the atoms were relaxed in the fixed cell. Each of five unlike sites was calculated.", "An element's sites are numbered in the order in which the structure lists them."], "structure": {"cell": {"a": 4.583, "b": 17.196, "c": 7.516}, "sites": [["Sr", "4c", 0, 0.3766, 0.25], ["Pd", "4c", 0, 0.7251, 0.25], ["In", "4a", 0, 0, 0], ["In", "4c", 0, 0.5697, 0.25], ["In", "8f", 0, 0.1851, 0.0511]], "relaxed_in": "r²SCAN", "starting_structure": "a calculated one from the Materials Project"}, "values": {"replaces": "In", "site": ["In", "4a", 0, 0, 0], "heat_of_solution_from_its_element_eV": -0.06, "chemical_potential_of_the_replaced_atom_for_that_heat_from_its_element_eV": -0.16, "heat_of_solution_at_saturation_eV": 1.18, "change_of_volume_Å3_per_solute_atom": -3.1}, "ground_state": {"method": "r²SCAN", "program": "dft", "energy_above_hull_meV_per_atom": 2, "magnetic_order": "none"}, "notes_on_the_results": {"notes": ["Its heat of solution on In1 is −0.06 eV, counted from black As (space group Cmce, not its usual form), so dissolving it gives off heat. That is for the growth of the host that favours the solute most, with a chemical potential, counted from the element at 0 K, of −0.16 eV for In, in equilibrium with solid Pd₂In₃ from the Materials Project and solid Pd₃In₇ from the Materials Project. The heat would be −0.05 eV on In2, −0.03 eV on In3, 0.31 eV on Pd and 1.38 eV on Sr, in the growth that favours each. At saturation the heat on In1 is 1.18 eV, with chemical potentials, counted from the elements at 0 K, of −1.24 eV for As and −0.16 eV for In, in equilibrium with solid Pd₂In₃ from the Materials Project, solid Pd₃In₇ from the Materials Project, solid SrIn₂ from the Materials Project and solid Sr₃InAs₃ (structure by analogy). That heat depends on how stable solid Sr₃InAs₃ really is, for which only a predicted structure was used. The higher the heat at saturation, the less dissolves.", "With the As on In1, relaxing moves the nearest atoms: 8 In by between 0.06 Å inwards and 0.14 Å outwards; 4 Sr by 0.08 Å inwards. The As stays on the site, and as nearest neighbours has 8 In at 3.14 to 3.89 Å and 4 Sr at 3.56 Å. By the cell's stress and the host's bulk modulus, each atom of As would shrink the crystal by 3.1 Å³, or 12% of a mean atom's volume. This state has no moments, and no run started with one on the solute.", "On In2 the As would change the volume by −5.1 Å³, and has 1 Pd at 2.49 Å, 1 Sr at 3.12 Å and 4 In at 3.15 Å. On In3 it would change the volume by −4.8 Å³, and has 3 Pd at 2.60 to 2.68 Å, 4 In at 2.98 to 3.41 Å and 2 Sr at 3.26 Å. On Pd it would change the volume by +12.8 Å³, and has 7 In at 2.84 to 2.98 Å and 2 Sr at 3.31 Å. On Sr it would change the volume by −5.1 Å³, ends 0.92 Å off the site, and has 2 Pd at 2.70 to 2.75 Å and 6 In at 2.92 to 3.16 Å.", "No site between the atoms was calculated. Each cell was relaxed again after the As had been pushed 0.3 Å off its place, so that no symmetry could hold it. That gained no more than 0.02 eV. A lower form may still have been missed. Zero-point motion and the entropy of vibrations are left out."]}, "run_times": {"this_property": ["Choice of a supercell: 3 s on 16 vCPUs (AMD EPYC).", "r²SCAN single point (12 atoms, 560 k-points): 5.7 min on 4 vCPUs (AMD EPYC).", "r²SCAN single point, 12 runs: from 40 s (48 atoms, 18 k-points, spin-polarised) to 3.6 min (48 atoms, 140 k-points) on 16 vCPUs, summing to 20 min.", "r²SCAN relaxation in a fixed cell, 15 runs (48 atoms, 18 k-points): from 24 s (4 steps) to 3.1 min (8 steps) on 16 vCPUs, summing to 18 min.", "Together these used 11 vCPU-hours.", "Its runs, timed or not, include those on the perfect crystal, but not any shared ones behind its elements' energies and its competing phases."]}}